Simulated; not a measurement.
{"formula": "Mn2Ir5ZnB2", "space_group": "P4/mbm", "property": "magnetic ground state among collinear orders", "method": {"name": "r²SCAN", "program": "dft", "known_error": "On metals of V to Ni other than oxides and halides in our tests, it told rightly whether a magnet has a net moment or is an antiferromagnet in 82 of 96, made strong magnets' net moments 14% too large on average, and gave moments to 13 of 22 that have no magnetic order. Its competing phases and elements may have used any of our builds. Put on one zero, their energies agreed within 0.13 meV per atom in nine of ten, but about one magnetic run in fifty ended in another state."}, "notes": ["The moments are spins alone, and a site's is that within a sphere whose radius is about 0.4 of its atom's shortest bond.", "The values with spin–orbit coupling rest on a further run, with no atom moved and the spins started along c. All the others leave it out.", "Plain r²SCAN's moments in the antiferromagnetic metals that we tested were about right where the measured ones are large, but 1 to 2 μB too high where those are about 2 μB or less. Plain r²SCAN also gives moments, small or large, to many metals that have no magnetic order."], "caution": "Some of these results are doubtful; see the notes after them.", "values": {"magnetic_order": "antiferromagnetic", "kind_of_order_is_decided_in_this_method": true, "net_moment_μB_per_formula_unit": 0.0, "site_moments_μB": {"Mn": [3.99, -3.99]}, "with_spin_orbit": {"sizes_of_spin_moments_μB": {"Mn": 3.99}}, "without_it_on_the_same_k_points": {"sizes_of_spin_moments_μB": {"Mn": 3.99}}, "list_of_orders": [{"order": "the ground state's order (spins opposed in all of the Mn–Mn pairs at 2.91 Å, none at 4.69 Å and none at 4.86 Å)", "energy_meV_per_magnetic_atom": -131}, {"order": "spins opposed in all of the Mn–Mn pairs at 2.91 Å, none at 4.69 Å and half at 4.86 Å", "energy_meV_per_magnetic_atom": -120}, {"order": "spins opposed in none of the Mn–Mn pairs at 2.91 Å, none at 4.69 Å and all at 4.86 Å", "energy_meV_per_magnetic_atom": -102}, {"order": "spins opposed in none of the Mn–Mn pairs at 2.91 Å, none at 4.69 Å and half at 4.86 Å", "energy_meV_per_magnetic_atom": -95}, {"order": "parallel spins", "energy_meV_per_magnetic_atom": 0}]}, "structure": {"cell": {"a": 9.34, "c": 2.904}, "sites": [["Mn", "4g", 0.1775, 0.6775, 0], ["Ir", "2c", 0, 0.5, 0.5], ["Ir", "8j", 0.0698, 0.2149, 0.5], ["Zn", "2a", 0, 0, 0], ["B", "4g", 0.3721, 0.8721, 0]], "relaxed_in": "r²SCAN", "starting_structure": "a calculated one from the Alexandria database"}, "ground_state": {"method": "r²SCAN", "program": "dft", "energy_above_hull_meV_per_atom": 0}, "notes_on_the_results": {"notes": ["By their coarse meshes of k-points, the list's energies can be several meV off.", "Spins are opposed in all of the Mn–Mn pairs at 2.90 Å. The spins form alternating (001) layers, 2.9 Å apart.", "This is the lowest state found from 11 collinear starts. The list's distances and energies, per Mn, are from rougher runs with fewer k-points, on the structure relaxed from parallel spins. With the two compared states relaxed and with the full k-points, this state lies 134 meV per Mn below parallel spins. The list leaves out further states, from −95 up."]}}